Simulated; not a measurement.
{"formula": "Ba2AlNbO6", "space_group": "Fm-3m", "property": "point defect", "of": {"defect": "K on Ba's site"}, "method": {"name": "DD-RSH-CAM supercell at one k-point, with the atoms held where r²SCAN left them after a search in PBEsol, and corrected for its size", "program": "VASP 6.6.1, with our DFT code for the band gap and the permittivities, and pydefect 0.10.1 for the correction", "known_error": "Four deep acceptors' levels were 0.4 to 1.2 eV deeper than measured."}, "notes": ["Charges from +1 to −1 were calculated, in a supercell of 60 atoms whose images lie 9.8 Å apart. There, at one mean-value k-point, away from Γ, VASP relaxed nine defect structures with PBEsol, and then, with r²SCAN, the best at each charge that the defect held. A relaxation stops, often at its first step in the second functional, once it is predicted to gain under 4 meV more in the first or 8 meV in the second, and that gain is counted. One that runs out of steps may have up to 50 meV left. The size correction (after Kumagai and Oba) uses a static permittivity of 28.", "VASP then ran DD-RSH-CAM on three of the defect's structures and on the perfect cell, with the atoms held. Those are the states that were stable in r²SCAN or might become so, and the hybrid hasn't tested any other charge. The valence-band top is the perfect cell's highest level, moved by r²SCAN's step from its k-point to the true top, and the gap of 5.6 eV is DD-RSH-CAM's by our DFT code. DD-RSH-CAM's share of exact exchange falls from 100% at short range to 22% at long range, which is the inverse of the crystal's electronic permittivity, and is half way between at 0.3 Å. Where a band edge is made of d levels whose shell isn't full, DD-RSH-CAM's gap can be far too wide: by 1 to 3 eV in the monoxides from MnO to NiO (Liu et al., 2020, J. Phys.: Condens. Matter 32, 015502). In our tests it is 0.7 eV too wide in TiO₂, whose shell is empty, and in LiCoO₂, whose cobalt has no moment, it is 6.5 eV where HSE06 gives 4.2.", "This K has no valence electron left to give once the defect's charge is −1, so at +1 the further holes are on the host's atoms. Only the nearest neighbours are listed, so longer bonds may be left out.", "The remaining notes are on the crystal's structure and ground state.", "In a wide-gap oxide of Ti, V, Nb, Ta, Mo or W, the gap in r²SCAN is typically 0 to 15% below the measured edge of absorption, by our tests."], "caution": "Some of these results are doubtful; see the notes after them.", "values": {"host_band_gap_eV": 5.56, "stable_charges": [1, 0, -1], "transition_levels": [{"charges": "+1/0", "above_valence_band_eV": 1.06, "below_conduction_band_eV": 4.5}, {"charges": "0/-1", "above_valence_band_eV": 1.19, "below_conduction_band_eV": 4.37}]}, "structure": {"cell": {"a": 7.976}, "sites": [["Ba", "8c", 0.25, 0.25, 0.25], ["Al", "4a", 0, 0, 0], ["Nb", "4b", 0.5, 0.5, 0.5], ["O", "24e", 0.2476, 0, 0]], "relaxed_in": "r²SCAN", "starting_structure": "a calculated one from the Alexandria database"}, "ground_state": {"method": "r²SCAN", "program": "our DFT code", "energy_above_hull_meV_per_atom": 10, "magnetic_order": "none"}, "notes_on_the_results": {"notes": ["As the Fermi level rises through the gap, the defect's charge goes from +1 to 0, then −1. (+1/0) lies 1.06 eV above the valence-band top and 4.50 eV below the conduction-band bottom. (0/−1) lies 1.19 eV above the valence-band top and 4.37 eV below the conduction-band bottom.", "Counting from the valence-band top, the study from r²SCAN's energies, in HSE06's gap of 4.5 eV, has (+1/0) unsettled at 0.06 eV; (0/−1) at 0.47 eV. That puts (0/−1) 4.02 eV below HSE06's conduction-band bottom. That study's energy at a charge of 0 isn't plain r²SCAN's, whose self-interaction tends to spread a carrier. The trapped hole's energy is taken from its orbital, as calculated in the same structure without that carrier.", "At a charge of −1, it has 12 O at 2.83 Å, 4 Nb at 3.40 Å and 4 Al at 3.44 Å, where Ba had 12 O at 2.82 Å, 4 Al at 3.45 Å and 4 Nb at 3.45 Å. At a charge of 0, with one unpaired electron and 70% of the atoms' spin on one O, it has 12 O at 2.81 to 2.85 Å, 3 Nb at 3.40 Å and 1 Al at 3.42 Å, where Ba had 12 O at 2.82 Å, 1 Al at 3.45 Å and 3 Nb at 3.45 Å. At a charge of +1, it has 12 O at 2.60 to 3.02 Å, where Ba had 12 O at 2.82 Å, and two O have formed a bond of 1.57 Å.", "At a charge of +1, DD-RSH-CAM leaves a force of 1.6 eV/Å, net of any in the perfect cell, on an atom, so that state might gain up to some tenths of an eV by relaxing. With self-interaction taken out, the study in r²SCAN traps a hole 0.47 eV from the valence-band top, at a charge of 0. Methods can differ by half an eV or more on such a carrier, even on one structure.", "The charge 0 is stable by only 0.06 eV, which is within this method's error, so it may not be stable at all. In the study in r²SCAN, the last hole at a charge of +1 is bound hardly more deeply, if at all, than one that traps itself in the perfect crystal, which gains 0.30 eV with its self-interaction avoided. So it may belong or pass to the host, and that charge may not be stable."]}, "run_times": {"this_property": ["Our DFT code, r²SCAN DFPT permittivity and Born charges with their ground state (10 atoms, 4×4×4 k-mesh, further k-points of its own for the field's response): 14 s on 4 vCPUs (AMD EPYC).", "Our DFT code, RPA@r²SCAN dielectric matrix at one q-point with its ground state (10 atoms, 4 k-points, 1,139 empty bands, 150 eV screening cutoff): 5 s on 16 vCPUs (AMD EPYC).", "Our DFT code, DD-RSH-CAM single point (10 atoms, 4×4×4 k-mesh): 16 s on 16 vCPUs (Intel Xeon).", "Our DFT code, r²SCAN single point (10 atoms, 4×4×4 k-mesh): 4 s on 4 vCPUs (AMD EPYC).", "Our DFT code, HSE06 single point (10 atoms, 4×4×4 k-mesh): 10 s on 16 vCPUs (AMD EPYC).", "Our DFT code, r²SCAN single point with band energies (10 atoms, 5×5×5 k-mesh, bands at 4 k-points): 6 s on 4 vCPUs (AMD EPYC).", "Our DFT code, r²SCAN DFPT Γ-point phonons, permittivity and Born charges with their ground state (10 atoms, 4×4×4 k-mesh, further k-points of its own for the field's response): 22 s on 4 vCPUs (AMD EPYC).", "pydefect, finite-size charge corrections, 14 runs: 2 s each on 4 vCPUs, summing to 28 s.", "Its runs, timed or not, include those on the perfect crystal, and the semilocal search for the defect's structures."]}}